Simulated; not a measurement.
{"formula": "C9H12N2O4", "space_group": "P2_1", "property": "relaxed structure and formation energy", "method": {"name": "r²SCAN+rVV10", "program": "dft", "known_error": "On molecular and organic crystals with hydrogen in our tests, none with a Hubbard U, it put 14 formation energies 0.1 eV per atom below their measured enthalpies, and made volumes 5% too small, on average. Its competing phases and elements may have used any of our builds. Put on one zero, their energies agreed within 0.13 meV per atom in nine of ten, but about one magnetic run in fifty ended in another state."}, "notes": ["The hull is built from a list of measured and predicted phases of these elements, in the same method. Most of those were relaxed by a learned potential and then loosely by DFT, which in a few left the potential's cell as it was.", "The formation energy leaves out zero-point energy, which matters with so much hydrogen, and in our tests those of compounds rich in N–H bonds lay 0.06 to 0.19 eV per atom below their measured enthalpies.", "The cohesive energy is relative to free atoms, and not to free molecules.", "An organic compound can lie far above the hull and still keep, since its bonds change only over high barriers.", "The groups are judged by their atoms' distances, and leave out bonds to metals.", "A label such as C1 counts that element's sites, in the structure's order.", "The formation energy is relative to graphite, H₂ molecules, O₂ molecules and N₂ molecules.", "Our list of phases has no other structure of this formula, so none was compared.", "In a crystal of molecules, the gap in r²SCAN+rVV10 was typically 35 to 45% narrower than by G₀W₀ in our tests."], "structure": {"cell": {"a": 6.053, "b": 5.331, "c": 14.367, "beta": 93.22}, "sites": [["C", "2a", 0.0133, 0, 0.0886], ["C", "2a", 0.0307, 0.2508, 0.7579], ["C", "2a", 0.0376, 0.586, 0.6407], ["C", "2a", 0.0562, 0.7711, 0.1473], ["C", "2a", 0.1355, 0.7851, 0.5972], ["C", "2a", 0.1498, 0.4584, 0.7143], ["C", "2a", 0.3483, 0.8559, 0.628], ["C", "2a", 0.3643, 0.5323, 0.7432], ["C", "2a", 0.4646, 0.732, 0.7003], ["H", "2a", 0.029, 0.9555, 0.0148], ["H", "2a", 0.0723, 0.6406, 0.2908], ["H", "2a", 0.0488, 0.8842, 0.5405], ["H", "2a", 0.0824, 0.9302, 0.8335], ["H", "2a", 0.1274, 0.0265, 0.3831], ["H", "2a", 0.1566, 0.5655, 0.9042], ["H", "2a", 0.2113, 0.6751, 0.1371], ["H", "2a", 0.2738, 0.2039, 0.0707], ["H", "2a", 0.345, 0.1522, 0.9192], ["H", "2a", 0.3695, 0.2895, 0.2773], ["H", "2a", 0.455, 0.4318, 0.7987], ["H", "2a", 0.4922, -0.0016, 0.9922], ["O", "2a", 0.1625, 0.1945, 0.1176], ["O", "2a", 0.3414, 0.1832, 0.5232], ["O", "2a", 0.3571, 0.6218, 0.3923], ["O", "2a", 0.4462, 0.1697, 0.9767], ["N", "2a", 0.1357, 0.1112, 0.8368], ["N", "2a", 0.4514, 0.0673, 0.5831]], "relaxed_in": "r²SCAN+rVV10", "before_relaxation": {"source": "a measured one from the Crystallography Open Database", "space_group": "P2_1", "cell": {"a": 6.306, "b": 5.47, "c": 14.648, "beta": 94.3}, "sites": [["C", "2a", 0.0137, 0, 0.0935], ["C", "2a", 0.0261, 0.2556, 0.7567], ["C", "2a", 0.0409, 0.5832, 0.6418], ["C", "2a", 0.0583, 0.7792, 0.1517], ["C", "2a", 0.1386, 0.772, 0.5998], ["C", "2a", 0.1449, 0.4548, 0.7139], ["C", "2a", 0.3439, 0.8322, 0.6301], ["C", "2a", 0.3526, 0.5181, 0.7421], ["C", "2a", 0.453, 0.7084, 0.7009], ["H", "2a", 0.0255, 0.9583, 0.0298], ["H", "2a", 0.0612, 0.655, 0.2869], ["H", "2a", 0.0676, 0.8575, 0.5519], ["H", "2a", 0.073, 0.9652, 0.834], ["H", "2a", 0.0975, 0.0403, 0.3782], ["H", "2a", 0.1303, 0.5556, 0.8998], ["H", "2a", 0.1931, 0.6955, 0.1437], ["H", "2a", 0.244, 0.1802, 0.0819], ["H", "2a", 0.356, 0.1452, 0.9262], ["H", "2a", 0.4085, 0.2522, 0.2795], ["H", "2a", 0.425, 0.4314, 0.7894], ["H", "2a", 0.49, 0.0052, 0.991], ["O", "2a", 0.159, 0.19, 0.1194], ["O", "2a", 0.3479, 0.1484, 0.5259], ["O", "2a", 0.3672, 0.583, 0.3879], ["O", "2a", 0.44, 0.1563, 0.978], ["N", "2a", 0.1266, 0.1199, 0.8356], ["N", "2a", 0.4485, 0.0355, 0.5862]]}}, "values": {"formation_energy_eV_per_atom": -0.23, "energy_above_hull_meV_per_atom": 333, "cohesive_energy_eV_per_atom": 4.62, "band_gap_eV": 2.96, "gap_is_direct": false, "least_direct_gap_eV": 3.02, "density_g_per_cm3": 1.52, "volume_Å3_per_atom": 8.57, "magnetic_order": "none", "covalent_groups_of_non_metals_per_formula_unit": {"C9H10N2O3": 1, "H2O": 1}, "dimensions_of_bonding": 0, "is_polar": true, "nearest_neighbours_Å": {"H–O": 0.98, "H–N": 1.02, "C–H": 1.08, "O–N": 1.23, "C–C": 1.38}, "neighbours": {"C1": "2 H at 1.10 Å (107° apart), 1 O at 1.42 Å and 1 C at 1.50 Å (O–C–C 110°)", "C2 and C4": "1 H at 1.08 to 1.09 Å, 1 N at 1.47 Å and 2 C at 1.48 to 1.50 Å", "C3, C5, C8 and C9": "1 H at 1.08 Å and 2 C at 1.38 to 1.40 Å (C–C–C 119 to 121°)", "C6": "3 C (2 at 1.40 and 1 at 1.48 Å)", "C7": "2 C at 1.39 Å and 1 N at 1.46 Å", "H1, H2, H3, H5, H6, H7, H10 and H11": "1 C at 1.08 to 1.10 Å", "H4": "1 N at 1.02 Å, facing 1 O at 2.09 Å (N–H···O 141°)", "H8 and H12": "1 O at 0.98 Å, facing 1 O at 1.76 to 1.84 Å (O–H···O 169 to 175°)", "H9": "1 O at 1.00 Å, facing 1 N at 1.70 Å (O–H···N 169°)", "O1": "1 H at 0.98 Å and 1 C at 1.42 Å", "O2 and O3": "1 N at 1.23 Å", "O4": "2 H at 0.98 and 1.00 Å (105° apart)", "N1": "1 H at 1.02 Å and 2 C at 1.47 Å (C–N–C 61°)", "N2": "2 O at 1.23 Å (123° apart) and 1 C at 1.46 Å"}, "lowest_mixture_of_other_formulas": [{"formula": "(NH4)2CO3·H2O", "space_group": "Pnma", "share_of_atoms": 0.315, "formation_energy_eV_per_atom": -0.855, "structure_is_from": "OQMD"}, {"formula": "C", "share_of_atoms": 0.315}, {"formula": "NH3·H2O", "space_group": "Pbca", "share_of_atoms": 0.259, "formation_energy_eV_per_atom": -0.675}, {"formula": "H2O", "space_group": "R-3", "share_of_atoms": 0.111, "formation_energy_eV_per_atom": -1.067, "structure_is_from": "the Materials Project"}], "energy_above_that_mixture_meV_per_atom": 333}, "measured": ["Measured at an unlisted temperature: a = 6.306 Å, b = 5.470 Å, c = 14.648 Å and β = 94.30° (Gaumet et al., Acta Crystallographica E, 2013; COD 2237927). The relaxed volume is 8.1% smaller. In the measured cell, the relaxed fractional coordinates put every atom but H within 0.18 Å of its measured place, and every H within 0.29 Å. A measured place of H is often rough, above all where it was found with X-rays, which hardly see H and put it too near the atom that it is bonded to."], "notes_on_the_results": {"notes": ["DFT reaches this structure both by itself and after a learned potential has taken the relaxation's first steps. No distortion of lower symmetry was looked for, except any that an order of spins or orbitals brings, so the crystal may be unstable against one.", "Its volume ends 8% smaller than in the measured structure from which it began. The calculation leaves out thermal and zero-point expansion.", "The strongest bonds, judged by their lengths, form separate C₉H₁₀O₃N₂ and H₂O groups, and the shortest contact between those is H–N at 1.70 Å. Between atoms other than H it is O–N at 2.69 Å.", "No moments survive from a start with parallel spins.", "The band gap is indirect, from the zone-boundary point k = (0.5, 0, −0.5) to the zone-boundary point k = (0.5, 0.5, −0.5). The least direct gap lies at a point near k = (0.5, 0.44, −0.5). Here k is in the reciprocal axes of the conventional cell."]}, "run_times": {"relaxation_and_ground_state": ["The learned potential PET-MAD, first guess at the structure, which DFT may not use (54 atoms): 25 s on 4 vCPUs (Intel Xeon).", "r²SCAN+rVV10 single point, 2 runs (54 atoms, 24 k-points, spin-polarised): 15 to 17 s each on 16 vCPUs (AMD EPYC).", "r²SCAN+rVV10 relaxation, 4 runs (54 atoms): from 20 s (80 k-points, 2 steps) to 41 s (24 k-points, 13 steps) on 16 vCPUs (AMD EPYC), summing to 1.8 min.", "r²SCAN+rVV10 single point with band energies, 3 runs (54 atoms, 24 k-points): from 17 s (bands at 25 k-points) to 26 s (bands at 57 k-points) on 16 vCPUs (AMD EPYC), summing to 65 s.", "Together these used 56 vCPU-minutes."]}}